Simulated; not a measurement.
{"formula": "LiTaO3", "space_group": "Pnma", "property": "quasiparticle band gap", "method": {"name": "G₀W₀ from r²SCAN, without phonons or spin–orbit coupling, but for the values that name the coupling", "program": "dft", "known_error": "In our tests on 47 oxides of early transition metals, G₀W₀ from r²SCAN was nearly always too wide: by 0.3 eV on average against ten band gaps, and by 1.2 against 37 edges of absorption. With Ti, V or Cr that is probably partly because our basis is incomplete."}, "notes": ["For the gap with spin–orbit coupling, each band edge is moved as the coupling moves it in r²SCAN.", "Excitons absorb light below this gap: by some tens of meV in a covalent semiconductor, by up to several tenths of an eV in an oxide, and by 1 to 4 eV where molecular ions or separate groups, such as NO₂⁻ or VO₄³⁻, hold them.", "The DFT code gives the quasiparticle levels, and our own scripts extrapolate them in plane waves and k-points and interpolate them onto a denser mesh of k-points.", "Coordinates of k are in the reciprocal axes of the conventional cell."], "caution": "Some of these results are doubtful; see the notes after them.", "values": {"band_gap_eV": 4.65, "gap_type": "direct, or nearly so", "valence_top_at": "Γ", "conduction_bottom_at": "Γ", "least_direct_gap_eV": 4.65, "numerical_error_eV": 0.09, "quasiparticle_weight_at_valence_top": 0.76, "quasiparticle_weight_at_conduction_bottom": 0.81, "gap_between_the_same_states_in_r²SCAN_eV": 3.18, "gap_between_the_same_states_with_bare_exchange_eV": 13.4, "band_gap_with_spin_orbit_eV": 4.65, "least_direct_gap_with_spin_orbit_eV": 4.65}, "measured": ["Measured on LiTaO3 (R3c): band gap 4.53 eV (powder, diffuse reflectance).", "Measured on LiTaO3 (near-stoichiometric ferroelectric LiTaO3, R3c): optical gap 4.7 eV (UV-visible-NIR absorption).", "Measured on LiTaO3 (R3c): smallest direct gap 4.9 eV (298 K)."], "structure": {"cell": {"a": 5.076, "b": 8.499, "c": 4.702}, "sites": [["Li", "4a", 0, 0, 0], ["Ta", "4c", 0.0564, 0.25, 0.4431], ["O", "4c", 0.3917, 0.25, 0.6924], ["O", "8d", 0.2022, 0.6023, 0.7068]], "relaxed_in": "r²SCAN", "starting_structure": "a calculated one from the Materials Project"}, "ground_state": {"method": "r²SCAN", "program": "dft", "energy_above_hull_meV_per_atom": 111, "band_gap_eV": 3.18, "band_gap_with_spin_orbit_eV": 3.18, "magnetic_order": "none"}, "notes_on_the_results": {"notes": ["Other k-points, in another valley or along a flat band, lie so near an edge in energy that whether the gap is direct is too close to tell. Taken at face value, the valence band is 0.04 eV lower at the zone-boundary point k = (0, 0.5, 0) than at Γ.", "On 32 k-points, with the screening and the empty bands cut off at 100 eV, G₀W₀'s gap is an unconverged 4.26 eV. Extrapolating the mesh, from 16 and 32 points, changes that by −0.01 eV. Extrapolating the basis, by runs with harder PAW files and cutoffs of up to 260 eV on a coarser mesh, and by a remainder that is fitted to higher cutoffs in small cells, changes it by +0.40 eV. The numerical error is about ±0.09 eV, mostly from the basis.", "Spin–orbit coupling changes r²SCAN's gap by under 0.02 eV.", "The remaining notes are on the crystal's structure and ground state.", "The crystal lies 111 meV per atom above another structure of this formula, a measured one (COD 2101846) in space group R3c."]}, "run_times": {"this_property": ["G₀W₀@r²SCAN quasiparticle energies with their ground state, 4 runs (20 atoms): from 13 s (4 k-points, 529 bands, 100 eV screening cutoff) to 55 s (4 k-points, 1,072 bands, 165 eV screening cutoff) on 4 vCPUs (AMD EPYC), summing to 2.5 min.", "G₀W₀@r²SCAN quasiparticle energies with their ground state, 2 runs (20 atoms): 27 s (32 k-points, 529 bands, 100 eV screening cutoff) and 55 s (4 k-points, 2,027 bands, 260 eV screening cutoff) on 16 vCPUs (AMD EPYC).", "r²SCAN single point with band energies (20 atoms, 48 k-points, bands at 8 k-points): 10 s on 4 vCPUs (AMD EPYC).", "r²SCAN+SOC single point with band energies (20 atoms, 48 k-points, with a search for the band edges over many further k-points): 10 s on 16 vCPUs (AMD EPYC).", "Together these used 35 vCPU-minutes."]}}